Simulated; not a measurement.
{"series": "Core levels after a step on α-cristobalite SiO₂(101) with 4.9 NH₂ per nm²: M(NMe₂)₄ binds at N–H and loses NMe₂ as HNMe₂", "what_changes": "the central atom M", "about": "These values are gathered from the members' own records, and the series may have further members that aren't given here. A pair of members is compared in the methods that have both. The methods disagree on it if two put it in opposite orders, each by more than any stated margin, and it's otherwise too close to tell if one is within that margin. Signs are counted likewise. A percentage is null where the mean size is within the margin. Agreement between methods doesn't show that they're right.", "quantities": [{"quantity": "N 1s binding energy from the clean face's vacuum level, in eV", "methods_and_checks": ["Plane-wave PAW DFT in VASP 6.6.1, as the difference of total energies with and without a core hole, corrected on a surface for the hole's periodic images. Each functional takes the same structure, which r²SCAN+rVV10 in our DFT code relaxed, mostly from a learned potential's proposal. Each element's binding energies are tied to one measured line, so the functionals' agreement on their size shows little, and it's their changes between members that test them. The runs have a frozen core, and on our test molecules r²SCAN's 2p shifts of Al, Si, P and S were on average 6 to 7% larger than all-electron PySCF's, by up to 0.6 eV, and some metals' were off by as large a share or more. A small shift whose initial- and final-state parts nearly cancel can be off by a larger one. A member with unlike atoms of an element gives the sort that its note names. Unless the quantity names an element, that atom can be of another element from one member to the next, as the one that binds comes first. Outside metals each face has its own zero, its vacuum level, so a change of binding energy between faces includes that of their potentials, and spectra wouldn't show it as it stands. Members can differ in their site and coverage, and their own records have the known errors."], "members": [{"member": "Sn", "note": "1s of N in C6H18N3Sn, bonded to 2 C and Sn; its sort is unchecked against measurements", "r²SCAN": 402.51, "HSE06": 402.57, "PBEsol": 402.64}, {"member": "Zr", "note": "1s of N in C6H18N3Zr, bonded to 2 C and Zr; its sort is unchecked against measurements", "r²SCAN": 401.85, "HSE06": 401.9, "PBEsol": 402.04}], "agreement": {"margin": 0.1, "all methods": {"on_each_member's_sign": {"agree": 2, "disagree": 0}, "on_each_pair's_order": {"agree": 1, "disagree": 0}}, "HSE06 against r²SCAN": {"on_each_member's_sign": {"agree": 2, "disagree": 0}, "on_each_pair's_order": {"agree": 1, "disagree": 0}, "mean_difference": 0.055, "mean_absolute_difference_as_percent_of_the_mean_size": 0.0, "mean_absolute_difference_in_changes_between_members_as_percent_of_their_mean_size": 1.5}, "PBEsol against r²SCAN": {"on_each_member's_sign": {"agree": 2, "disagree": 0}, "on_each_pair's_order": {"agree": 1, "disagree": 0}, "mean_difference": 0.16, "mean_absolute_difference_as_percent_of_the_mean_size": 0.0, "mean_absolute_difference_in_changes_between_members_as_percent_of_their_mean_size": 9.1}}}, {"quantity": "C 1s binding energy from the clean face's vacuum level, in eV", "methods_and_checks": ["Plane-wave PAW DFT in VASP 6.6.1, as the difference of total energies with and without a core hole, corrected on a surface for the hole's periodic images. Each functional takes the same structure, which r²SCAN+rVV10 in our DFT code relaxed, mostly from a learned potential's proposal. Each element's binding energies are tied to one measured line, so the functionals' agreement on their size shows little, and it's their changes between members that test them. The runs have a frozen core, and on our test molecules r²SCAN's 2p shifts of Al, Si, P and S were on average 6 to 7% larger than all-electron PySCF's, by up to 0.6 eV, and some metals' were off by as large a share or more. A small shift whose initial- and final-state parts nearly cancel can be off by a larger one. A member with unlike atoms of an element gives the sort that its note names. Unless the quantity names an element, that atom can be of another element from one member to the next, as the one that binds comes first. Outside metals each face has its own zero, its vacuum level, so a change of binding energy between faces includes that of their potentials, and spectra wouldn't show it as it stands. Members can differ in their site and coverage, and their own records have the known errors."], "members": [{"member": "Sn", "note": "1s of C in C6H18N3Sn, bonded to 3 H and N; its sort is unchecked against measurements", "r²SCAN": 290.17, "HSE06": 290.19, "PBEsol": 290.12}, {"member": "Zr", "note": "1s of C in C6H18N3Zr, bonded to 3 H and N; its sort is unchecked against measurements", "r²SCAN": 289.74, "HSE06": 289.76, "PBEsol": 289.7}], "agreement": {"margin": 0.1, "all methods": {"on_each_member's_sign": {"agree": 2, "disagree": 0}, "on_each_pair's_order": {"agree": 1, "disagree": 0}}, "HSE06 against r²SCAN": {"on_each_member's_sign": {"agree": 2, "disagree": 0}, "on_each_pair's_order": {"agree": 1, "disagree": 0}, "mean_difference": 0.02, "mean_absolute_difference_as_percent_of_the_mean_size": 0.0, "mean_absolute_difference_in_changes_between_members_as_percent_of_their_mean_size": 0.0}, "PBEsol against r²SCAN": {"on_each_member's_sign": {"agree": 2, "disagree": 0}, "on_each_pair's_order": {"agree": 1, "disagree": 0}, "mean_difference": -0.045, "mean_absolute_difference_as_percent_of_the_mean_size": 0.0, "mean_absolute_difference_in_changes_between_members_as_percent_of_their_mean_size": 2.3}}}]}